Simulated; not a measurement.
{"formula": "FeRu2Ir9", "space_group": "P4/mmm", "property": "magnetic ground state among collinear orders", "method": {"name": "r²SCAN", "program": "dft", "known_error": "On metals of V to Ni other than oxides and halides in our tests, it told rightly whether a magnet has a net moment or is an antiferromagnet in 82 of 96, made strong magnets' net moments 14% too large on average, and gave moments to 13 of 22 that have no magnetic order. Its competing phases and elements may have used any of our builds. Put on one zero, their energies agreed within 0.13 meV per atom in nine of ten, but about one magnetic run in fifty ended in another state."}, "notes": ["The moments are spins alone, and a site's is that within a sphere whose radius is about 0.4 of its atom's shortest bond.", "A label such as Ir2 counts that element's sites, in the structure's order.", "The values with spin–orbit coupling rest on a further run, with no atom moved and the spins started along c. All the others leave it out.", "r²SCAN puts the magnetic metals Cr, Fe and Co too low in energy beside many of their compounds, so one that has been made can seem unstable, most of all where that element is among its competing phases.", "Plain r²SCAN's moments in the antiferromagnetic metals that we tested were about right where the measured ones are large, but 1 to 2 μB too high where those are about 2 μB or less. Plain r²SCAN also gives moments, small or large, to many metals that have no magnetic order."], "caution": "Some of these results are doubtful; see the notes after them.", "values": {"magnetic_order": "antiferromagnetic", "kind_of_order_is_decided_in_this_method": true, "net_moment_μB_per_formula_unit": 0.0, "site_moments_μB": {"Fe": [3.26, -3.26], "Ru": [0.07, -0.07], "Ir2": [0.06, -0.06, 0.0]}, "with_spin_orbit": {"sizes_of_spin_moments_μB": {"Fe": 3.25}}, "without_it_on_the_same_k_points": {"sizes_of_spin_moments_μB": {"Fe": 3.27}}, "list_of_orders": [{"order": "the ground state's order (spins opposed in half of the Fe–Fe pairs at 3.82 Å and none at 11.45 Å)", "energy_meV_per_magnetic_atom": -87}, {"order": "spins opposed in half of the Fe–Fe pairs at 3.82 Å and all at 11.45 Å", "energy_meV_per_magnetic_atom": -66}, {"order": "parallel spins", "energy_meV_per_magnetic_atom": 0}, {"order": "spins opposed in none of the Fe–Fe pairs at 3.82 Å and all at 11.45 Å", "energy_meV_per_magnetic_atom": 21}, {"order": "spins opposed in all of the Fe–Fe pairs at 3.82 Å and all at 11.45 Å", "energy_meV_per_magnetic_atom": 29}]}, "structure": {"cell": {"a": 3.818, "c": 11.484}, "sites": [["Fe", "1a", 0, 0, 0], ["Ru", "2g", 0, 0, 0.3305], ["Ir", "1c", 0.5, 0.5, 0], ["Ir", "2e", 0, 0.5, 0.5], ["Ir", "2h", 0.5, 0.5, 0.3341], ["Ir", "4i", 0, 0.5, 0.1673]], "relaxed_in": "r²SCAN", "starting_structure": "a calculated one from the Alexandria database"}, "ground_state": {"method": "r²SCAN", "program": "dft", "energy_above_hull_meV_per_atom": 1}, "notes_on_the_results": {"notes": ["By their coarse meshes of k-points, the list's energies can be several meV off.", "Spins are opposed in half of the Fe–Fe pairs at 3.82 Å and in all at 5.40 Å. The spins form alternating (100) layers, 3.8 Å apart.", "This is the lowest state found from seven collinear starts. The list's distances and energies, per Fe, are from rougher runs with fewer k-points, on the structure relaxed from parallel spins. With the two compared states relaxed and with the full k-points, this state lies 95 meV per Fe below parallel spins. The list leaves out further states, from +30 up."]}}